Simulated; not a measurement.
{"formula": "Ag2Bi2O2SeS", "space_group": "P4mm", "property": "refractive index and optical absorption", "method": {"name": "r²SCAN with spin–orbit coupling, by independent particles, with the shift that would give HSE06's gap without the coupling, and without excitons, local fields or phonons", "program": "dft", "known_error": "In our tests it missed 15 measured gaps of compounds of Tl, Pb or Bi by 0.4 eV on average, mostly too low, and eight refractive indices were 4% too high."}, "notes": ["Each transition is smeared by 0.1 eV, which limits how well an onset is placed.", "The remaining notes are on the crystal's structure and ground state.", "The ground state's two gaps alone don't show whether spin–orbit coupling has inverted the bands.", "r²SCAN puts Cu's and Ag's filled d levels too high, so such a compound's gap is typically 0.6 to 1.1 eV too narrow, and can close.", "With spin–orbit coupling a gap in r²SCAN is usually too narrow, unless the bands are inverted, so it needn't be nearer the real one than the gap without."], "caution": "Some of these results are doubtful; see the notes after them.", "values": {"refractive_index_at_long_wavelengths": 3.25, "electronic_permittivity": 10.6, "refractive_index_at_589_nm": 4.01, "refractive_index_at_589_nm_by_polarisation": {"across c": 4.05, "along c": 3.97}, "birefringence_at_long_wavelengths": 0.157, "birefringence_at_589_nm": 0.08, "abbe_number": null, "onset_of_direct_absorption_at_1_per_μm_eV": 1.36, "onset_above_band_gap_eV": 0.4, "onset_of_direct_absorption_at_10_per_μm_eV": 1.96, "direct_absorption_at_589_nm_per_μm": 16, "efficiency_of_an_ideal_solar_cell_0.5_μm_thick_by_direct_absorption_percent": 21.0}, "structure": {"cell": {"a": 3.967, "c": 9.389}, "sites": [["Ag", "2c", 0.5, 0, 0], ["Bi", "1a", 0, 0, 0.356], ["Bi", "1b", 0.5, 0.5, 0.6194], ["O", "2c", 0.5, 0, 0.4865], ["Se", "1a", 0, 0, 0.7914], ["S", "1b", 0.5, 0.5, 0.1914]], "relaxed_in": "r²SCAN", "starting_structure": "a calculated one from the Open Quantum Materials Database"}, "ground_state": {"method": "r²SCAN", "program": "dft", "energy_above_hull_meV_per_atom": 6, "magnetic_order": "none"}, "notes_on_the_results": {"notes": ["Every transition is moved up by 0.46 eV, which without the coupling would make the least direct gap 1.50 eV, as in HSE06. The coupling narrows r²SCAN's least direct gap by 0.28 eV, to 0.76 eV, which the shift makes 1.22 eV. It narrows r²SCAN's band gap by 0.25 eV, and the same change turns the 1.21 eV in HSE06 into 0.96 eV.", "The absorption at 589 nm is rough: near that height above the edge, a sum on this k-mesh without the coupling is up to 30% off the converged absorption. The absorption that is given below without the coupling is the converged one.", "Some polarisation reaches 1 per μm at 1.30 eV, and at 1.77 eV all of them do, a spread of 0.46 eV. By axis, it is first reached at 1.30 eV across c and 1.77 eV along c.", "Up to 8 eV, the mean ε₂, smoothed, has peaks of 11 at 3.4 eV and 9.9 at 5.5 eV.", "Light of 589 nm lies above the direct gap, so the index there is the real part of a complex one, which we haven't tested and which can change fast with the wavelength. The mean index doesn't rise from 656 nm to 486, where it is 3.99 and 3.61, so it has no Abbe number.", "Sunlight (AM1.5G) offers 50.3 mA/cm² above the band gap of 0.96 eV, of which a film 500 nm thick on a mirror, with no reflection at its front, absorbs 34.4 by direct transitions. With only the radiative loss of a perfect absorber with that gap, a film's efficiency would be 21.0%.", "Without the coupling, by the same functional and shift, absorption would reach 1 per μm at 1.57 eV, which is 0.36 eV above its band gap of 1.21 eV; the spread between polarisations would be 0.60 eV; at 589 nm the absorption would be 4.4 per μm and the index 3.57; a film's efficiency would be 21.5%.", "The coupling could be strong enough here to have inverted the bands, which this crystal's symmetry wouldn't show. If it has, this isn't an ordinary insulator's spectrum."]}, "run_times": {"this_property": ["r²SCAN single point, 2 runs (8 atoms): 10 s (64 k-points) and 13 s (256 k-points) on 4 vCPUs (AMD EPYC).", "HSE06 single point with band energies (8 atoms, 147 k-points, bands at 5 k-points): 38 s on 16 vCPUs (AMD EPYC).", "HSE06 single point (8 atoms, 147 k-points): 38 s on 16 vCPUs (AMD EPYC).", "r²SCAN+SOC single point with band energies (8 atoms, 100 k-points, with a search for the band edges over many further k-points): 12 s on 16 vCPUs (AMD EPYC).", "r²SCAN+SOC ground state and band symmetries (8 atoms, 256 k-points): 42 s on 16 vCPUs (AMD EPYC).", "r²SCAN+SOC single point with independent-particle optics (8 atoms, 216 k-points, 13,824-point k-mesh for the optics, 60 empty bands): 15 min on 32 vCPUs (AMD EPYC).", "r²SCAN single point with independent-particle optics (8 atoms, 216 k-points, 13,824-point k-mesh for the optics, 30 empty bands): 3.9 min on 16 vCPUs (AMD EPYC).", "r²SCAN single point with independent-particle optics (8 atoms, 256 k-points, 30 empty bands): 1.9 min on 4 vCPUs (AMD EPYC).", "Together these used 10 vCPU-hours."]}}